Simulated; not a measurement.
{"formula": "RbNdS2", "space_group": "R-3m", "property": "lattice thermal conductivity", "of": {"temperature_K": 300}, "method": {"name": "the phonons' Boltzmann equation with three-phonon, four-phonon and isotope scattering, and wave-like tunnelling between branches, on forces from r²SCAN+rVV10", "program": "Our DFT code, phono3py 4.13 and FourPhonon 1.3, with our own scripts for the force constants", "known_error": "In our test of r²SCAN near 300 K on 44 crystals that are bonded in three dimensions, it lay typically 13% above single crystals' measured values and 50% above polycrystals', and one in ten was off by a factor of 2."}, "notes": ["The conductivity is a mean over directions, for the perfect lattice as it is at 0 K, whether or not that survives to this temperature.", "The force constants were fitted to the forces in 108 randomly displaced supercells, with Born charges found by perturbation theory in our DFT code with r²SCAN.", "The strongest bonds set the cubic forces' share, which says little of a loosely held atom.", "The carriers' medians are weighted by the heat that each mode carries, and that of the free path needn't be the product of the other two. These medians follow whichever modes still carry the heat, so more scattering can raise them.", "Branches are counted from the lowest at each wavevector.", "The phonons' mesh has 3,969 wavevectors, and a listed mode's share of the heat is that of all its equivalent wavevectors together. The modes nearest Γ also stand for the longer waves that the mesh misses, so their shares, and those of the lowest frequencies, depend on the mesh.", "Tunnelling between branches is in the conductivity, and is left out of the shares of the heat and of the medians.", "The grains' walls are taken to scatter every phonon. The values by axis within one grain have the bulk crystal's tunnelling.", "The 4f levels of Nd, which scatter phonons and hold heat in a real crystal, are left out.", "Wavevectors q are in the reciprocal axes of the conventional cell.", "Our tests of these vibrations against measurement had no crystal with a partly filled 4f shell in the core.", "The remaining notes are on the crystal's structure and ground state.", "Nd is calculated as trivalent, with its 4f electrons held in the core, so their moment and levels are left out. Its PAW file is pslibrary's, regenerated with an added f projector that was set by agreement with VASP.", "The gap in r²SCAN+rVV10 is usually too narrow, but the 4f levels that are left out, above all Pr's and Tb's, can really lie inside a wide gap, and make the real one narrower still."], "structure": {"cell": {"a": 4.193, "c": 22.887}, "sites": [["Rb", "3a", 0, 0, 0], ["Nd", "3b", 0, 0, 0.5], ["S", "6c", 0, 0, 0.2334]], "relaxed_in": "r²SCAN+rVV10", "starting_structure": "a measured one from the Crystallography Open Database"}, "values": {"conductivity_W_per_m_K": 3.8, "conductivity_by_axis_W_per_m_K": {"a": 4.4, "b": 4.4, "c": 2.6}, "isotopically_pure_conductivity_W_per_m_K": 3.9, "conductivity_in_100_nm_grains_W_per_m_K": 2.8, "conductivity_by_axis_within_one_100_nm_grain_W_per_m_K": {"a": 3.3, "b": 3.3, "c": 1.7}, "frequency_below_which_heat_is_carried_in_100_nm_grains_cm-1": {"50%": 62, "90%": 120}, "percent_of_heat_by_the_lowest_three_branches_in_100_nm_grains": 70, "lattice_thermal_diffusivity_mm2_per_s": 2.8, "isochoric_heat_capacity_MJ_per_m3_K": 1.35, "heat_carriers": {"median_free_path_nm": 25, "median_speed_km_per_s": 2.1, "median_lifetime_ps": 12, "percent_of_heat_capacity_that_carries_half_the_heat": 3.1}, "frequency_below_which_heat_is_carried_cm-1": {"50%": 53, "90%": 107}, "percent_of_heat_by_frequency_cm-1": {"0 to 20": 9, "20 to 40": 23, "40 to 60": 27, "60 to 80": 18, "80 to 100": 11, "100 to 120": 6, "120 to 140": 2, "140 to 160": 0, "160 to 180": 0, "over 180": 5}, "percent_of_heat_by_branch": {"1": 29, "2": 24, "3": 23, "4": 4, "5": 11, "6": 3, "7 to 12": 5}, "modes_that_carry_the_most_heat": [{"branch": 3, "at": "q = (1/21, 0, 0)", "equivalent_wavevectors": 6, "frequency_cm-1": 20, "speed_km_per_s": 4.6, "lifetime_ps": 48, "percent_of_heat": 2.6}, {"branch": 2, "at": "q = (1/21, 0, 1/3)", "equivalent_wavevectors": 6, "frequency_cm-1": 17, "speed_km_per_s": 2.7, "lifetime_ps": 120, "percent_of_heat": 2.1}, {"branch": 1, "at": "q = (0, 1/21, 1/3)", "equivalent_wavevectors": 6, "frequency_cm-1": 17, "speed_km_per_s": 2.5, "lifetime_ps": 130, "percent_of_heat": 2.0}, {"branch": 2, "at": "q = (1/21, 0, 0)", "equivalent_wavevectors": 6, "frequency_cm-1": 12, "speed_km_per_s": 2.8, "lifetime_ps": 78, "percent_of_heat": 1.5}, {"branch": 3, "at": "q = (0, 1/21, 1/3)", "equivalent_wavevectors": 6, "frequency_cm-1": 27, "speed_km_per_s": 4.0, "lifetime_ps": 36, "percent_of_heat": 1.4}, {"branch": 3, "at": "q = (0, 0, 1/3)", "equivalent_wavevectors": 2, "frequency_cm-1": 21, "speed_km_per_s": 4.2, "lifetime_ps": 71, "percent_of_heat": 1.3}, {"branch": 3, "at": "q = (1/21, 1/21, 0)", "equivalent_wavevectors": 6, "frequency_cm-1": 34, "speed_km_per_s": 4.4, "lifetime_ps": 33, "percent_of_heat": 1.2}, {"branch": 3, "at": "q = (0, 2/21, 1/3)", "equivalent_wavevectors": 6, "frequency_cm-1": 41, "speed_km_per_s": 3.9, "lifetime_ps": 37, "percent_of_heat": 1.0}], "heat_capacity_weighted_anharmonic_linewidth_percent_of_frequency": 1.8, "cubic_forces_at_classical_thermal_displacements_percent_of_harmonic": 21, "four_phonon_percent_of_heat_carrying_phonons_scattering": 10, "tunnelling_percent_of_conductivity": 2}, "ground_state": {"method": "r²SCAN+rVV10", "program": "our DFT code", "energy_above_hull_meV_per_atom": 0, "magnetic_order_without_4f_moments": "none"}, "notes_on_the_results": {"notes": ["The conductivity would be 13% higher without four-phonon scattering, and 4% lower in the relaxation-time approximation.", "Our own correction for the longest sound waves, which phono3py's mesh samples poorly, gives 6% of the conductivity.", "By the fitted force constants, the lowest optical mode at Γ is 74 cm⁻¹, moving the atoms mostly perpendicular to c, with 68% of its kinetic energy on Rb and 30% on Nd; and the lowest mode of the waves that double the cell, at q = (0, 0, 3/2), is 42 cm⁻¹, moving the atoms mostly perpendicular to c, with 78% of its kinetic energy on Nd and 22% on S.", "A separate calculation of its harmonic spectrum, by frozen waves, found no imaginary mode at its own wavevectors."]}, "run_times": {"this_property": ["Drawing of randomly displaced supercells: 1 s on 4 vCPUs (AMD EPYC).", "Our DFT code, r²SCAN+rVV10 single point, 62 runs: from 7 s (28 atoms, 8 k-points) to 18 s (24 atoms, 12 k-points) on 16 vCPUs, summing to 11 min.", "Our DFT code, r²SCAN+rVV10 single point, 50 runs: from 8 s (16 atoms, 2×2×2 k-mesh) to 22 s (20 atoms, 16 k-points) on 4 vCPUs (AMD EPYC), summing to 12 min.", "Our DFT code, r²SCAN DFPT permittivity and Born charges with their ground state (4 atoms, 196 k-points, 256-point k-mesh for the field's response in a reduced basis, 672-point k-mesh for the sum of the electric susceptibility): 1.9 min on 4 vCPUs (AMD EPYC).", "phono3py and FourPhonon, phonon Boltzmann transport with three-phonon scattering and randomly sampled four-phonon processes, after a fit of force constants to given forces (4 atoms, 3,969 three-phonon q-points): 2.9 min on 16 vCPUs (Intel Xeon).", "Together these used 4.6 vCPU-hours."]}}